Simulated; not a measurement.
{"formula": "Ba2MnS3", "space_group": "Cmcm", "property": "relaxed structure and formation energy", "method": {"name": "r²SCAN+rVV10", "program": "dft"}, "notes": ["A learned potential took the relaxation's first steps, and DFT finished it. No distortion of lower symmetry was looked for, except any that an order of spins or orbitals brings, so the crystal may be unstable against one.", "The hull is built from a list of measured and predicted phases of these elements, in the same method. Most of those were relaxed by a learned potential and then loosely by DFT, which in a few left the potential's cell as it was.", "In our tests the cohesive energies of 22 transition metals missed by 0.4 eV per atom on average, and a compound carries its elements' errors in proportion.", "A label such as Ba1 counts that element's sites, in the structure's order.", "The formation energy is relative to bcc Ba, antiferromagnetic δ-Mn (lower in r²SCAN+rVV10 than its usual form) and orthorhombic S₈.", "Its gap is called direct or indirect in the zone of the magnetic cell, which is twice as large as the crystal's primitive cell and folds its bands.", "Without a U, the gap in r²SCAN+rVV10 of a compound with moments on an open d shell can be several times too narrow.", "r²SCAN+rVV10 can choose the wrong magnetic order, or give one to a crystal that really has none."], "values": {"formation_energy_eV_per_atom": -1.954, "energy_above_hull_meV_per_atom": 92, "cohesive_energy_eV_per_atom": 4.81, "band_gap_eV": 1.81, "gap_is_direct": true, "least_direct_gap_eV": 1.81, "density_g_per_cm3": 4.04, "volume_Å3_per_atom": 29.19, "magnetic_order": "antiferromagnetic", "kind_of_order_is_decided_in_this_method": true, "net_moment_μB_per_formula_unit": 0.0, "dimensions_of_bonding": 3, "is_polar": false, "nearest_neighbours_Å": {"Mn–S": 2.36, "Ba–S": 3.11}, "neighbours": {"Ba1": "6 S (4 at 3.11 and 2 at 3.18 Å) [BaS₆ octahedron, angles 78 to 102°]", "Ba2": "6 S (4 at 3.18 and 2 at 3.27 Å) [BaS₆ trigonal prism]", "Mn": "4 S (2 at 2.36 and 2 at 2.49 Å) [MnS₄ tetrahedron, angles 103 to 117°]", "S1": "2 Mn at 2.49 Å (117° apart) and 4 Ba (2 at 3.18 and 2 at 3.27 Å)", "S2": "1 Mn at 2.36 Å and 4 Ba (2 at 3.11 and 2 at 3.18 Å)"}, "shortest_distances_of_other_pairs_Å": {"Ba–Mn": 3.63}, "lowest_mixture_of_other_formulas": [{"formula": "BaMnS2", "space_group": "Pnma", "share_of_atoms": 0.667, "formation_energy_eV_per_atom": -1.825, "structure_is_from": "the Materials Project"}, {"formula": "BaS", "space_group": "Fm-3m", "share_of_atoms": 0.333, "formation_energy_eV_per_atom": -2.448, "structure_is_from": "the Materials Project"}], "energy_above_that_mixture_meV_per_atom": 79}, "measured": ["Measured on Ba2MnS3 (Pnma): volume 27.66 Å³/atom (293 K, diffraction).", "Measured on Ba2MnS3 (Pnma): volume 27.35 Å³/atom (25 K, diffraction)."], "structure": {"cell": {"a": 4.259, "b": 13.432, "c": 12.246}, "sites": [["Ba", "4a", 0, 0, 0], ["Ba", "4c", 0, 0.2517, 0.25], ["Mn", "4c", 0, 0.5333, 0.25], ["S", "4c", 0, 0.9366, 0.25], ["S", "8f", 0, 0.3575, 0.5987]], "relaxed_in": "r²SCAN+rVV10", "before_relaxation": {"source": "a calculated one from the Open Quantum Materials Database", "space_group": "Cmcm", "cell": {"a": 4.292, "b": 13.666, "c": 12.22}, "sites": [["Ba", "4a", 0, 0, 0], ["Ba", "4c", 0, 0.2525, 0.25], ["Mn", "4c", 0, 0.5348, 0.25], ["S", "4c", 0, 0.9362, 0.25], ["S", "8f", 0, 0.3585, 0.5995]]}}, "notes_on_the_results": {"notes": ["Through its 6 S, Ba1 shares edges with 4 Ba and 4 Mn, and corners with 10 Ba (Ba–S–Ba 102 to 166°). Through its 6 S, Ba2 shares faces with 2 Ba, edges with 2 Ba and 3 Mn, and corners with 8 Ba (Ba–S–Ba 102 to 166°) and 2 Mn. Through its 4 S, Mn shares edges with 7 Ba, and corners with 2 Ba and 2 Mn (Mn–S–Mn 117°).", "The crystal lies 92 meV per atom above another structure of this formula, a measured one (COD 4344297) in space group Pnma. That structure has a formation energy of −2.046 eV per atom and 27.0 Å³ per atom, and is listed with 24 atoms in its primitive cell. On its own mesh of k-points, that structure's gap is 2.0 eV in r²SCAN+rVV10 (a full calculation may find another magnetic order, and a gap that differs by about 1 eV)."], "on_the_method": {"known_error": "On compounds with a large volume per atom in our tests, it missed measured formation enthalpies by 0.06 eV per atom and volumes by 1.7% on average. Its competing phases and elements may have used any of our builds. Put on one zero, their energies agreed within 0.13 meV per atom in nine of ten, but about one magnetic run in fifty ended in another state."}}, "run_times": {"relaxation_and_ground_state": ["The learned potential PET-OMat, first guess at the structure, which DFT may not use (12 atoms): 9 s on 4 vCPUs (AMD EPYC).", "r²SCAN+rVV10 single point, 7 runs (spin-polarised): from 14 s (12 atoms, 24 k-points, light settings) to 23 s (24 atoms, 12 k-points, light settings) on 4 vCPUs (AMD EPYC), summing to 2.1 min.", "r²SCAN+rVV10 single point, 7 runs (spin-polarised): from 8 s (24 atoms, 12 k-points, light settings) to 31 s (24 atoms, 60 k-points) on 16 vCPUs (AMD EPYC), summing to 96 s.", "r²SCAN+rVV10 relaxation, 2 runs (spin-polarised, 5 steps): 10 s (12 atoms, 24 k-points) and 17 s (24 atoms, 12 k-points) on 16 vCPUs (AMD EPYC).", "r²SCAN+rVV10 single point with band energies, 3 runs (24 atoms, 60 k-points, spin-polarised): from 38 s (bands at 27 k-points) to 68 s (bands at 70 k-points) on 16 vCPUs (AMD EPYC), summing to 2.5 min.", "Together these used 82 vCPU-minutes."]}}